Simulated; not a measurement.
{"formula": "ThCo2Sn2", "space_group": "P4/nmm", "property": "electric field gradients and quadrupole couplings", "method": {"name": "r²SCAN", "program": "dft", "known_error": "In our tests on 74 crystals, none a known magnet or with a U, 83 quadrupole couplings lay typically 10% from the measured ones, but small ones can be far off, and in four salts with nearly degenerate d orbitals Fe's Mössbauer splittings were mostly 1.6 to 3 times too large."}, "notes": ["The gradients are for atoms at rest. Vzz is the tensor's principal value of largest size. A coupling is the size of eQVzz/h, for the isotope's tabulated quadrupole moment Q (Stone, IAEA, INDC(NDS)-0833, 2021). A site's number counts its element's sites in the structure's order.", "Spin–orbit coupling is left out, which can move the gradients at and beside Th and Sn. In our tests it moved some heavy elements' by next to nothing, and Bi's in Bi₂Se₃ by over half.", "We haven't compared a gradient at Th with measurement, so the known error doesn't cover it.", "The gradients are those of the magnetic state, whose order, uneven filling of the orbitals or slight distortion can give a site a gradient or an asymmetry that the structure's symmetry forbids. Where it makes a site's atoms differ, the largest is given. An NQR line leaves out the hyperfine field of that order, which would split it.", "The remaining notes are on the crystal's structure and ground state.", "r²SCAN puts the magnetic metals Cr, Fe and Co too low in energy beside many of their compounds, so one that has been made can seem unstable, most of all where that element is among its competing phases.", "r²SCAN can give a metal moments that are too large, or that the real one lacks, and can choose the wrong order."], "caution": "Some of these results are doubtful; see the notes after them.", "values": {"sites": {"Th": {"Vzz_1e21_V_per_m2": 10.4, "asymmetry": 0.21, "isotope": "229Th", "quadrupole_coupling_size_MHz": 779, "highest_NQR_line_MHz": 232}, "Co1": {"Vzz_1e21_V_per_m2": 4.4, "asymmetry": 0.54, "Vzz_axis": "at right angles to c", "isotope": "59Co", "quadrupole_coupling_size_MHz": 44.7, "highest_NQR_line_MHz": 9.28}, "Co2": {"Vzz_1e21_V_per_m2": -2.54, "asymmetry": 0.05, "Vzz_axis": "at 17° to its shortest bond (to Sn)", "isotope": "59Co", "quadrupole_coupling_size_MHz": 25.7, "highest_NQR_line_MHz": 5.52}, "Sn1": {"Vzz_1e21_V_per_m2": -12.6, "asymmetry": 0.02}, "Sn2": {"Vzz_1e21_V_per_m2": -2.15, "asymmetry": 0.32}}}, "structure": {"origin_choice": 2, "cell": {"a": 4.42, "c": 10.199}, "sites": [["Th", "2c", 0.25, 0.25, 0.237], ["Co", "2a", 0.75, 0.25, 0], ["Co", "2c", 0.25, 0.25, 0.6311], ["Sn", "2b", 0.75, 0.25, 0.5], ["Sn", "2c", 0.25, 0.25, 0.8744]], "relaxed_in": "r²SCAN", "starting_structure": "a calculated one from the Materials Project"}, "ground_state": {"method": "r²SCAN", "program": "dft", "energy_above_hull_meV_per_atom": 89, "magnetic_order": "antiferromagnetic"}, "notes_on_the_results": {"notes": ["By Löwdin's projections, Co1's d orbitals hold 7.90 electrons, and dxy + dx²−y² − (dxz + dyz)/2 − dz² is +0.18, with z along the axis of Vzz; Co2's d orbitals hold 7.98 electrons, and dxy + dx²−y² − (dxz + dyz)/2 − dz² is −0.09, with z along the axis of Vzz. These counts move charge from anions to cations, so they compare only between sites with like neighbours, and to about 0.03 electron. A positive imbalance makes Vzz more positive, but uneven p orbitals, which aren't counted, often outweigh it.", "At Th, Sn1 and Sn2, a coarser mesh of k-points may change the gradient by up to a quarter, or by 0.04 × 10²¹ V/m² where it is small.", "The remaining notes are on the crystal's structure and ground state.", "Learned potentials relaxed some other structures of this formula and put them higher, and DFT didn't calculate them, so one may still be lower.", "In its magnetic order, a distortion strains the crystal by up to 0.6% and shifts atoms by up to 0.05 Å, which is averaged out in the structure that is given."]}, "run_times": {"this_property": ["r²SCAN single point with electric field gradients, 2 runs (20 atoms, spin-polarised): 88 s (216 k-points) and 3.0 min (480 k-points) on 16 vCPUs (AMD EPYC).", "r²SCAN single point (20 atoms, 216 k-points, spin-polarised): 1.9 min on 16 vCPUs (AMD EPYC).", "Together these used 1.7 vCPU-hours."]}}